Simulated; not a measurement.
{"formula": "Li2SrNpCl8", "space_group": "P2/m", "property": "Bader charges", "method": {"name": "r²SCAN+U (U = 1 eV on Np), with Bader's analysis of the density", "program": "our DFT code", "known_error": "In our tests on over 100 crystals, our DFT code's and VASP's mean charges of an element differed by 0.01 e in the median, and by about 0.3 e at most, in perchlorates, where our DFT code's match a calculation with all the electrons."}, "notes": ["Sites are numbered by element in the order of the structure's list, and are given only where an element's atoms differ by 0.05 e or more.", "A Bader charge is not an oxidation state: in a salt it's usually smaller, and in an alloy it also counts how the atoms share the space.", "Our own script averages the atoms' charges, and gives any maximum of the density on a bond between two like atoms of a non-metal or metalloid to those atoms.", "The values leave out spin–orbit coupling.", "The remaining notes are on the crystal's structure and ground state.", "The ground state's moments on neptunium are the spins alone, without the orbital moments that spin–orbit coupling brings. The real moments on neptunium, and their order, may be quite different, or they may vanish.", "With spin–orbit coupling a gap in r²SCAN+U is usually too narrow, so it needn't be nearer the real one than the gap without.", "r²SCAN+U can choose the wrong magnetic order, or give one to a crystal that really has none."], "caution": "The crystal's structure or ground state is in some doubt; see the notes after the results.", "structure": {"cell": {"a": 6.147, "b": 8.61, "c": 6.21, "beta": 93.32}, "sites": [["Li", "2i", 0, 0.1953, 0], ["Sr", "1g", 0.5, 0, 0.5], ["Np", "1h", 0.5, 0.5, 0.5], ["Cl", "2m", 0.2025, 0, 0.8289], ["Cl", "2n", 0.2341, 0.5, 0.8014], ["Cl", "4o", 0.2718, 0.2716, 0.3069]], "relaxed_in": "r²SCAN+U (U = 1 eV on Np)", "starting_structure": "a calculated one from the Alexandria database"}, "values": {"mean_charges_e": {"Li": 0.92, "Sr": 1.65, "Np": 2.37, "Cl": -0.73}, "charges_of_unlike_sites_e": {"Cl1": -0.86, "Cl2": -0.63, "Cl3": -0.72}, "mean_basin_volumes_Å3": {"Li": 4.0, "Sr": 19.4, "Np": 18.5, "Cl": 35.1}}, "ground_state": {"method": "r²SCAN+U", "program": "our DFT code", "energy_above_hull_meV_per_atom": 47, "magnetic_order": "ferromagnetic", "kind_of_order_is_decided_in_this_method": false}, "notes_on_the_results": {"notes": ["The remaining notes are on the crystal's structure and ground state.", "The magnetic order is undecided, since the lowest states are too close to rank with confidence.", "The gap depends on the order: in r²SCAN+U and on the same k-points, another state, with opposed spins and no net moment, has a gap that is 0.07 eV wider."]}, "run_times": {"this_property": ["Our DFT code, r²SCAN+U single point with Bader charges (12 atoms, 108 k-points, spin-polarised): 31 s on 16 vCPUs (Intel Xeon)."]}}